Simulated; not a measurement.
{"formula": "SrSiO3", "space_group": "Pm-3m", "property": "point defect", "of": {"defect": "Li on Sr's site"}, "method": {"name": "DD-RSH-CAM supercell at one k-point, with the atoms held where r²SCAN left them after a search in PBEsol, and corrected for its size", "program": "VASP 6.6.1, with our DFT code for the band gap and the permittivities, and pydefect 0.10.1 for the correction", "known_error": "Four deep acceptors' levels were 0.4 to 1.2 eV deeper than measured."}, "notes": ["Charges from +1 to −1 were calculated, in a supercell of 80 atoms whose images lie 10.3 Å apart. There, at one mean-value k-point, away from Γ, VASP relaxed ten defect structures with PBEsol, and then, with r²SCAN, the best at each charge that the defect held. A relaxation stops, often at its first step in the second functional, once it is predicted to gain under 4 meV more in the first or 8 meV in the second, and that gain is counted. One that runs out of steps may have up to 50 meV left. The size correction (after Kumagai and Oba) uses a static permittivity of 21.", "This Li has no valence electron left to give once the defect's charge is −1, so at +1 the further holes are on the host's atoms. Only the nearest neighbours are listed, so longer bonds may be left out.", "In our tests on nine oxides of Zn, Cd or main-group metals, DD-RSH-CAM's gap was always wider than the measured one, by 0.7 eV on average. So this gap may be too wide, and levels may lie nearer one edge or both than is given.", "The remaining notes are on the crystal's structure and ground state.", "The gap in r²SCAN is typically 20 to 30% too narrow, by our tests."], "caution": "Some of these results are doubtful; see the notes after them.", "structure": {"cell": {"a": 3.658}, "sites": [["Sr", "1a", 0, 0, 0], ["Si", "1b", 0.5, 0.5, 0.5], ["O", "3c", 0, 0.5, 0.5]], "relaxed_in": "r²SCAN", "starting_structure": "a calculated one from the Materials Project"}, "values": {"host_band_gap_eV": 6.14, "stable_charges": [1, -1], "further_charges_may_be_stable": true, "transition_levels": [{"charges": "+1/-1", "above_valence_band_eV": 1.2, "below_conduction_band_eV": 4.93}]}, "ground_state": {"method": "r²SCAN", "program": "our DFT code", "energy_above_hull_meV_per_atom": 278, "magnetic_order": "none"}, "notes_on_the_results": {"notes": ["VASP then ran DD-RSH-CAM on three of the defect's structures and on the perfect cell, with the atoms held. Those are the states that were stable in r²SCAN or might become so, and the hybrid hasn't tested any other charge. The valence-band top is the perfect cell's highest level, moved by r²SCAN's step from its k-point to the true top, and the gap of 6.1 eV is DD-RSH-CAM's by our DFT code. DD-RSH-CAM's share of exact exchange falls from 100% at short range to 27% at long range, which is the inverse of the crystal's electronic permittivity, and is half way between at 0.3 Å.", "As the Fermi level rises through the gap, the defect's charge goes from +1 to −1. (+1/−1) lies 1.20 eV above the valence-band top and 4.93 eV below the conduction-band bottom. It takes more than one electron at once (negative U), and there the charge 0 lies 0.11 eV higher.", "Counting from the valence-band top, the study from r²SCAN's energies, in HSE06's gap of 4.7 eV, has (0/−1) at 0.63 eV. That puts (0/−1) 4.08 eV below HSE06's conduction-band bottom. That study's energy at a charge of 0 isn't plain r²SCAN's, whose self-interaction tends to spread a carrier. The trapped hole's energy is taken from its orbital, as calculated in the same structure without that carrier.", "At a charge of −1, it has 8 O at 2.17 to 2.67 Å, where Sr had 12 O at 2.59 Å (of which 4 O are now 3.03 Å away), and lies 0.6 Å off the site. At a charge of +1, it has 12 O at 2.40 to 2.88 Å, where Sr had 12 O at 2.59 Å, and two O have formed a bond of 1.56 Å.", "At a charge of +1, DD-RSH-CAM leaves a force of 1.5 eV/Å, net of any in the perfect cell, on an atom, so that state might gain up to some tenths of an eV by relaxing. With self-interaction taken out, the study in r²SCAN traps a hole 0.63 eV from the valence-band top, at a charge of 0. Methods can differ by half an eV or more on such a carrier, even on one structure.", "No starting structure put a second hole into the first one's distortion, so a state with two may lie lower than any here, which would deepen its level or add one.", "The remaining notes are on the crystal's structure and ground state.", "The crystal lies 278 meV per atom above another structure of this formula, a measured one (COD 2006166) in space group C2/c."]}, "run_times": {"this_property": ["Our DFT code, r²SCAN DFPT permittivity and Born charges with their ground state (5 atoms, 256 k-points, further k-points of its own for the field's response): 7 s on 4 vCPUs (Intel Xeon Platinum 8259CL).", "Our DFT code, RPA@r²SCAN dielectric matrix at one q-point with its ground state (5 atoms, 3×3×3 k-mesh, 439 empty bands, 150 eV screening cutoff): 4 s on 4 vCPUs (AMD EPYC).", "Our DFT code, DD-RSH-CAM single point (5 atoms, 5×5×5 k-mesh): 7 s on 16 vCPUs (AMD EPYC).", "Our DFT code, DD-RSH-CAM's screened stand-in single point with band energies (5 atoms, 5×5×5 k-mesh, bands at 1 k-point): 9 s on 16 vCPUs (AMD EPYC).", "Our DFT code, r²SCAN single point (5 atoms, 256 k-points): 5 s on 4 vCPUs (Intel Xeon Platinum 8259CL).", "Our DFT code, HSE06 single point with band energies (5 atoms, 5×5×5 k-mesh, bands at 1 k-point): 6 s on 16 vCPUs (AMD EPYC).", "Our DFT code, r²SCAN single point with band energies (5 atoms, 500 k-points, bands at 4 k-points): 5 s on 4 vCPUs (AMD EPYC).", "Our DFT code, r²SCAN DFPT Γ-point phonons, permittivity and Born charges with their ground state (5 atoms, 256 k-points, further k-points of its own for the field's response): 11 s on 4 vCPUs (AMD EPYC).", "pydefect, finite-size charge corrections, 19 runs: 1 to 3 s each on 4 vCPUs (Intel Xeon), summing to 38 s.", "Its runs, timed or not, include those on the perfect crystal, and the semilocal search for the defect's structures."]}}